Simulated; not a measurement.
{"formula": "Co3Ni", "space_group": "P-6m2", "property": "magnetic moments under pressure", "method": {"name": "r²SCAN, from cells of slightly less and more volume with the shape and atoms relaxed, at 0 K", "program": "dft", "known_error": "In our tests of r²SCAN on three strongly magnetic metals, the net moment's fall with pressure was within 12% of the measured one in two of them, but three times too small in YFe₂, and in 29 crystals whose d ln m/d ln V was 1 or more, another meta-GGA found no magnetic order in half, and typically differed by a factor of two in the rest."}, "notes": ["The remaining notes are on the crystal's structure and ground state.", "r²SCAN puts the magnetic metals Cr, Fe and Co too low in energy beside many of their compounds, so one that has been made can seem unstable, most of all where that element is among its competing phases.", "r²SCAN can give a metal moments that are too large, or that the real one lacks, and can choose the wrong order."], "caution": "The crystal's structure or ground state is in some doubt; see the notes after the results.", "structure": {"cell": {"a": 2.467, "c": 8.058}, "sites": [["Co", "1a", 0, 0, 0], ["Co", "2h", "1/3", "2/3", 0.2492], ["Ni", "1b", 0, 0, 0.5]], "relaxed_in": "r²SCAN", "starting_structure": "a calculated one from the Alexandria database"}, "values": {"log_moment_slope_with_log_volume": 0.4, "hydrostatic_bulk_modulus_GPa": 229}, "ground_state": {"method": "r²SCAN", "program": "dft", "energy_above_hull_meV_per_atom": 26, "magnetic_order": "ferromagnetic"}, "notes_on_the_results": {"notes": ["With 2% less and more volume (steps of 0.02 in ln V), and the shape and atoms relaxed, in the same magnetic order, the pressure changes by +4.81 and −4.35 GPa, which is a bulk modulus of 229 GPa. Each 1% of volume changes a by 0.32% and c by 0.35%.", "The integral of the spin density's size, which is 1.80 μB per atom, changes by −0.79% when squeezed and by +0.82% when stretched, so d ln m/d ln V is 0.40. The net moment changes by −0.028 and +0.032 μB per formula unit.", "The remaining notes are on the crystal's structure and ground state.", "The crystal lies 26 meV per atom above another structure of this formula, one from the Materials Project in space group P6_3/mmc."]}, "run_times": {"this_property": ["r²SCAN relaxation in a fixed cell, 5 runs (4 atoms, 6,561 k-points, spin-polarised): from 11 s (1 step) to 38 s (3 steps) on 16 vCPUs, summing to 1.9 min."]}}